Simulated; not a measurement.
{"formula": "Ag3ZrF8", "space_group": "Pm-3m", "property": "magnetic moments under pressure", "method": {"name": "r²SCAN, from cells of slightly less and more volume with the shape and atoms relaxed, at 0 K", "program": "dft", "known_error": "In our tests of r²SCAN on three strongly magnetic metals, the net moment's fall with pressure was within 12% of the measured one in two of them, but three times too small in YFe₂, and in 29 crystals whose d ln m/d ln V was 1 or more, another meta-GGA found no magnetic order in half, and typically differed by a factor of two in the rest."}, "notes": ["The remaining notes are on the crystal's structure and ground state.", "Without a U, r²SCAN can turn an insulating oxide or halide with moments into a metal.", "r²SCAN can give a metal moments that are too large, or that the real one lacks, and can choose the wrong order."], "caution": "The crystal's structure or ground state is in some doubt; see the notes after the results.", "structure": {"cell": {"a": 5.447}, "sites": [["Ag", "3c", 0, 0.5, 0.5], ["Zr", "1a", 0, 0, 0], ["F", "8g", 0.2268, 0.2268, 0.2268]], "relaxed_in": "r²SCAN", "starting_structure": "a calculated one from the Alexandria database"}, "values": {"log_moment_slope_with_log_volume": 0.06, "hydrostatic_bulk_modulus_GPa": 91.9}, "ground_state": {"method": "r²SCAN", "program": "dft", "energy_above_hull_meV_per_atom": 58, "magnetic_order": "ferromagnetic"}, "notes_on_the_results": {"notes": ["With 2% less and more volume (steps of 0.02 in ln V), and the shape and atoms relaxed, in the same magnetic order, the pressure changes by +1.94 and −1.74 GPa, which is a bulk modulus of 91.9 GPa.", "The integral of the spin density's size, which is 0.09 μB per atom, changes by −0.12% when squeezed and by +0.12% when stretched, so d ln m/d ln V is 0.06. The net moment doesn't change.", "The remaining notes are on the crystal's structure and ground state.", "The Ag ions lie on a symmetry axis and, by a rough count from the net moment, may have their d level partly filled. Uniform strains that split it led to no clearly lower state, but no run started from a Jahn–Teller distortion that alternates from ion to ion. So r²SCAN could have missed a gap that needs such a distortion, or an order of the orbitals or charges.", "The ground state's Fermi level lies about 0.1 eV below a gap of about 3.2 eV, with 1 hole between them for every 12 atoms."]}, "run_times": {"this_property": ["r²SCAN relaxation in a fixed cell, 3 runs (12 atoms, 9×9×9 k-mesh, spin-polarised): from 15 s to 28 s (both of those: 3 steps) on 16 vCPUs, summing to 63 s."]}}